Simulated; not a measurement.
{"formula": "AgGaSe2", "space_group": "I-42d", "property": "point defect", "of": {"defect": "N on Se's site"}, "method": {"name": "HSE06 supercell at one k-point, with the atoms held where r²SCAN left them after a search in PBEsol, and corrected for its size", "program": "VASP 6.6.1, with our DFT code for the band gap and the permittivities, and pydefect 0.10.1 for the correction", "known_error": "Only two deep acceptors' levels were checked, which were 0.06 and 0.13 eV deeper than measured."}, "notes": ["Only the nearest neighbours are listed, so longer bonds may be left out.", "The remaining notes are on the crystal's structure and ground state.", "r²SCAN puts Cu's and Ag's filled d levels too high, so such a compound's gap is typically 0.6 to 1.1 eV too narrow, and can close."], "caution": "Some of these results are doubtful; see the notes after them.", "values": {"host_band_gap_eV": 1.4, "stable_charges": [0, -1], "transition_levels": [{"charges": "0/-1", "above_valence_band_eV": null, "below_conduction_band_eV": null}]}, "structure": {"cell": {"a": 6.016, "c": 10.995}, "sites": [["Ag", "4a", 0, 0, 0], ["Ga", "4b", 0, 0, 0.5], ["Se", "8d", 0.2823, 0.25, 0.125]], "relaxed_in": "r²SCAN", "starting_structure": "a measured one from the Crystallography Open Database"}, "ground_state": {"method": "r²SCAN", "program": "our DFT code", "energy_above_hull_meV_per_atom": 0, "magnetic_order": "none"}, "notes_on_the_results": {"notes": ["Charges from +3 to −1 were calculated, in a supercell of 48 atoms whose images lie 11.0 Å apart. There, at one mean-value k-point, away from Γ, VASP relaxed 13 defect structures with PBEsol, and then, with r²SCAN, the best at each charge that the defect held. A relaxation stops, often at its first step in the second functional, once it is predicted to gain under 4 meV more in the first or 8 meV in the second, and that gain is counted. One that runs out of steps may have up to 50 meV left. The size correction (after Kumagai and Oba) uses a static permittivity of 10.6.", "VASP then ran HSE06 on two of the defect's structures and on the perfect cell, with the atoms held. Those are the states that were stable in r²SCAN or might become so, and the hybrid hasn't tested any other charge. The valence-band top is the perfect cell's highest level, moved by r²SCAN's step from its k-point to the true top, and the gap of 1.4 eV is HSE06's by our DFT code.", "A carrier that is widely spread in r²SCAN isn't shown to be localised in the hybrid. In so small a cell its exchange with itself and the size correction then make its level too deep, so that isn't settled. In our tests such acceptors came out 0.15 to 0.35 eV deeper than measured.", "As the Fermi level rises through the gap, the defect's charge goes from 0 to −1. (0/−1) isn't settled, and came out 0.08 eV above the valence-band top and 1.32 eV below the conduction-band bottom. No positive state was found to be stable in the gap.", "Counting from the valence-band top, the study from r²SCAN's energies, in the same gap, has (0/−1) not settled.", "At a charge of −1, it has 2 Ga at 1.89 Å and 2 Ag at 2.26 Å, where Se had 2 Ga at 2.42 Å and 2 Ag at 2.65 Å, and lies 0.3 Å off the site. At a charge of 0, with one unpaired electron and 33% of the atoms' spin on one N, it has 2 Ga at 1.90 Å and 2 Ag at 2.25 Å, where Se had 2 Ga at 2.42 Å and 2 Ag at 2.65 Å, and lies 0.3 Å off the site."]}, "run_times": {"this_property": ["Our DFT code, r²SCAN single point (8 atoms, 75 k-points): 5 s on 4 vCPUs (Intel Xeon 6975P-C).", "Our DFT code, HSE06 single point with band energies (8 atoms, 75 k-points, bands at 2 k-points): 47 s on 16 vCPUs (AMD EPYC).", "Our DFT code, r²SCAN single point with band energies (8 atoms, 5×5×5 k-mesh, bands at 4 k-points): 12 s on 4 vCPUs (AMD EPYC).", "Our DFT code, r²SCAN DFPT Γ-point phonons, permittivity and Born charges with their ground state (8 atoms, 5×5×5 k-mesh, 5×5×5 k-mesh for the density and further k-points of its own for the field's response): 45 s on 16 vCPUs (AMD EPYC).", "pydefect, finite-size charge corrections, 19 runs: 2 to 4 s each on 4 vCPUs (AMD EPYC), summing to 45 s.", "Its runs, timed or not, include those on the perfect crystal, and the semilocal search for the defect's structures."]}}